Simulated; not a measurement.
{"subject": "Segregation of N as an interstitial to the coincidence interface of Si-terminated NiSi2(111) with Ta-terminated WC-type TaN(0001)", "series": ["Guests as interstitials at the coincidence interface of Si-terminated NiSi2(111) with Ta-terminated WC-type TaN(0001), in which the guest changes", "N as an interstitial at the interfaces of NiSi2 (fluorite), in which the other material or the faces that meet changes"], "method": "Plane-wave PAW r²SCAN, at a cutoff of 510 eV, with no spin–orbit coupling, zero-point energy or entropy. The periodic cell has 189 sites and one guest for every 0.88 nm² of the interface, 10.1 Å from its images. Its size is fixed, and its second interface, whose atoms are held, is 16.1 Å away across the NiSi2. The learned potential PET-MAD proposed forms at the interface from 66 starts. r²SCAN relaxed 6 of those forms, mostly the likeliest to be lowest. The perfect crystal, in a cell of 96 sites, was searched likewise. Throughout, the perfect crystal included, the guest is an added atom. It may prefer another sort of site, which isn't compared here. A guest beside a vacancy wasn't tried, and a large one may lie lower there. Nor was it tried on the sites of the TaN or inside that, where it may lie lower. Relaxations ran to 0.015 eV/Å, looser than the program's default, on 4 k-points with a Gaussian smearing of 0.25 eV. Each energy is a single point on 24 k-points, at a smearing of 0.15 eV, with a search for lower electronic states, extrapolated to no smearing. In those the program solves a few k-points and interpolates to the rest, which isn't its default, and the search's trials take a coarser mesh. The other cells' meshes are about as dense. The other methods are such single points on r²SCAN's lowest structures, scaled to their own volume of NiSi2: PBEsol (480 eV, lengths × 1.0007) and RPBE (480 eV, lengths × 1.0174). Neighbours are an element's atoms up to 1.25 times as far as its nearest. A segregation energy is a form's energy less that of the guest's lowest form in the perfect crystal, so a negative one means that the interface binds it. Whether the guest would dissolve or precipitate isn't tested.", "known_errors": "In our tests on 6 cases at interfaces, twice the area moved the lowest segregation energy by 0.04 eV on average (8% of the mean size, and at most 0.11 eV), and the change in the work of separation by 0.07 eV on average (8% of the mean size, and at most 0.18 eV). Harder searches on other potentials found a form over 0.05 eV lower, in the bulk or at the interface, in none of 20 random cases, and on the faces in 4 of 20. None of those tests had a compound wire or SiO2. An added guest in a conducting compound has many forms. ", "lab_check": "Too few measurements could be compared to pass or fail our segregation energies at interfaces. Against the only one, a loosely measured enthalpy at Al's interface with Al₂O₃, r²SCAN bound the guest too weakly, by 57% of the measured size.", "clean_interface": {"method": "r²SCAN", "surface_cells_of_wire_and_partner": [7, 12], "angle_between_their_shortest_lattice_vectors_deg": 10.9, "wire_strain_percent": 0, "partner_principal_strains_percent": [-1.0, -1.0], "wire_thickness_A": 16.1, "partner_thickness_A": 10.9, "wire_atoms_in_a_full_layer": 21, "wire_atoms_added_at_the_interface": 0, "wires_outer_layers": [{"atoms": 21, "spacing_from_the_partners_first_layer_A": 2.84}], "pairs_across_the_interface": {"Ni-N": {"shortest_A": 4.12}, "Ni-Ta": {"shortest_A": 3.01, "within_3.53_A": {"pairs_per_nm2": 13.7, "mean_A": 3.1}}, "Si-N": {"shortest_A": 3.57}, "Si-Ta": {"shortest_A": 2.47, "within_3.37_A": {"pairs_per_nm2": 30.7, "mean_A": 2.84}}}, "a_layer_of_the_wire": "It has 3 planes, over which its values are means. The outermost plane is 2.12 Å from the partner's first layer.", "work_of_separation_J_m2": 3.55, "work_of_adhesion_against_a_perfect_face_J_m2": 3.55, "work_of_parting_one_layer_within_the_wire_J_m2": 2.13, "found_by": "learned potentials' searches over translations and the number of the wire's formula units, with the lowest forms relaxed in r²SCAN. The orientation and termination were chosen, and the interface was kept sharp."}, "in_the_perfect_crystal": [{"form": "interstitial", "r²SCAN": {"nearest_site_of_the_clean_cell_A": 1.4, "guest_to_neighbours_A": {"Si": [1.67, 1.67], "Ni": [1.85]}, "guest_Voronoi_volume_A3": 11.2, "largest_move_of_the_host_A": 0.4, "guest_Bader_charge_e": -2.08}}, {"form": "interstitial", "r²SCAN": {"nearest_site_of_the_clean_cell_A": 1.32, "guest_to_neighbours_A": {"Si": [1.72, 1.78, 1.92], "Ni": [1.91]}, "guest_Voronoi_volume_A3": 9.9, "largest_move_of_the_host_A": 0.5, "guest_Bader_charge_e": -2.23, "above_the_lowest_eV": 0.18}}], "at_the_interface": [{"form": "interstitial, 0.2 Å from the plane", "such_places_per_nm2": 3.41, "r²SCAN": {"nearest_site_of_the_clean_cell_A": 1.27, "guest_to_neighbours_A": {"Si": [1.74], "Ni": [2.03], "Ta": [2.04, 2.11, 2.15]}, "guest_Voronoi_volume_A3": 10.1, "largest_move_of_the_host_A": 0.56, "guest_Bader_charge_e": -1.91, "segregation_energy_eV": -2.32}}, {"form": "interstitial, on the plane", "such_places_per_nm2": 3.41, "r²SCAN": {"nearest_site_of_the_clean_cell_A": 1.25, "guest_to_neighbours_A": {"Si": [1.74], "Ta": [2.01, 2.03, 2.07]}, "guest_Voronoi_volume_A3": 10.9, "largest_move_of_the_host_A": 0.53, "guest_Bader_charge_e": -1.88, "segregation_energy_eV": -2.14}}, {"form": "interstitial, on the plane", "such_places_per_nm2": 3.41, "r²SCAN": {"nearest_site_of_the_clean_cell_A": 1.86, "guest_to_neighbours_A": {"Ni": [1.97], "Ta": [2.03, 2.05, 2.06], "Si": [2.6, 2.7, 2.76, 2.95], "N": [2.65]}, "guest_Voronoi_volume_A3": 10.8, "largest_move_of_the_host_A": 0.51, "guest_Bader_charge_e": -1.46, "segregation_energy_eV": -1.99}}, {"form": "interstitial, 2.6 Å from the plane", "such_places_per_nm2": 3.41, "r²SCAN": {"nearest_site_of_the_clean_cell_A": 1.34, "guest_to_neighbours_A": {"Si": [1.79, 1.8, 1.84], "Ni": [1.99]}, "guest_Voronoi_volume_A3": 10.9, "largest_move_of_the_host_A": 0.67, "guest_Bader_charge_e": -2.24, "segregation_energy_eV": -1.57}}, {"form": "interstitial, on the plane", "such_places_per_nm2": 3.41, "r²SCAN": {"nearest_site_of_the_clean_cell_A": 1.44, "guest_to_neighbours_A": {"Si": [1.77], "Ta": [1.97, 1.98, 2.25]}, "guest_Voronoi_volume_A3": 11.2, "largest_move_of_the_host_A": 0.56, "guest_Bader_charge_e": -1.92, "segregation_energy_eV": -1.53}}, {"form": "interstitial, on the plane", "such_places_per_nm2": 1.14, "r²SCAN": {"nearest_site_of_the_clean_cell_A": 1.47, "guest_to_neighbours_A": {"Si": [1.88], "Ni": [1.93], "Ta": [2.04, 2.08, 2.19]}, "guest_Voronoi_volume_A3": 9.8, "largest_move_of_the_host_A": 0.53, "guest_Bader_charge_e": -1.83, "segregation_energy_eV": -1.47}}], "lowest_form": {"segregation_energy_eV": {"r²SCAN": -2.32, "PBEsol": -2.31, "RPBE": -2.14}, "agreement": "The methods agree on the sign. In r²SCAN, PBEsol and RPBE the interface binds the guest. They span 0.18 eV, or 8% of the largest."}, "cohesion": {"method": "The cell is parted between its two materials by 13 Å of vacuum, with a dipole correction, and relaxed. The change in the work of separation is the guest's energy on the faces less that in its lowest form at the interface (Rice and Wang's measure), so a positive one strengthens it and a negative one embrittles it. This is ideal brittle parting, with no plasticity, and it matters only as far as the guest gathers there. r²SCAN relaxed 4 of the potential's forms on the faces. The two materials stay joined at the cell's second interface.", "lab_check": "This sort missed its lab check, of the sign of a guest's effect on adhesion. With the guest in the lowest form that counted on either face, r²SCAN (in some cases r²SCAN+rVV10) had the right sign in 12 of 13 cases where it lowers a measured adhesion, and in 6 of 11 where it raises one (3 of 11 before we found values on oxides' faces unsound, and stopped counting them). With the guest kept on the wire's face those were 9 of 13 and 9 of 11. Most of the measurements are loose, and a bare face can be far more reactive than a real one.", "doubts": ["Some of these results are doubtful; see the notes after them."], "with_the_guest_on_the_face_of_the_wire": {"form": "added, 1.0 Å beyond the outermost plane of the face of NiSi2", "r²SCAN": {"guest_to_neighbours_A": {"Si": [1.76, 1.76], "Ni": [2.07]}, "largest_move_of_the_host_A": 0.46, "guest_Bader_charge_e": -1.93, "change_in_work_function_eV": 0.28, "segregation_energy_eV": -0.7}, "change_in_work_of_separation_eV_per_guest": {"r²SCAN": 1.61, "PBEsol": 1.59, "RPBE": 1.38}, "at_this_coverage": {"r²SCAN": {"J_m2": 0.29, "percent_of_the_clean_work": 8.3}}, "agreement": "The methods agree on the sign. In r²SCAN, PBEsol and RPBE it raises the work of this parting, which isn't the easiest. They span 0.23 eV, or 14% of the largest."}, "with_the_guest_on_the_face_of_the_other_material": {"form": "added, 1.2 Å beyond the outermost plane of the face of TaN", "r²SCAN": {"guest_to_neighbours_A": {"Ta": [2.02, 2.02, 2.02], "N": [2.66]}, "largest_move_of_the_host_A": 0.05, "guest_Bader_charge_e": -1.48, "change_in_work_function_eV": -0.03, "segregation_energy_eV": -4.35}, "change_in_work_of_separation_eV_per_guest": {"r²SCAN": -2.03, "PBEsol": -1.82, "RPBE": -2.0}, "at_this_coverage": {"r²SCAN": {"J_m2": -0.37, "percent_of_the_clean_work": -10.4}}, "agreement": "The methods agree on the sign. In r²SCAN, PBEsol and RPBE it lowers the work of separation of the interface. They span 0.21 eV, or 10% of the largest."}, "notes_on_the_results": {"doubts": ["In r²SCAN, on the faces, the cell without the guest is magnetic, which may be an artefact.", "The clean NiSi2 parts more easily within itself, so this isn't where the joint would break, and its own atoms may also gain by staying on the other face."]}}, "structure": {"about": "The lowest form at the interface, relaxed in r²SCAN, in Å, from the guest outwards. The interface is normal to z.", "cell": [[9.52, 3.298, 0.0], [-7.616, 6.596, 0.0], [0.0, 0.0, 26.968]], "atoms": "N 0.00 0.00 0.00; Si -1.30 -0.73 -0.90; Ni 0.92 0.40 -1.77; Ta 1.58 0.51 1.20; Ta -1.27 1.10 1.27; Ta -0.26 -1.71 1.28; N 0.01 -0.03 2.71; Si 1.13 2.48 -0.99; Si -1.05 1.53 -2.44; Si 2.89 -0.64 -0.97; Si 0.84 -1.75 -2.56; Ni -3.00 0.48 -1.51; Ni -1.07 -2.81 -1.62; Ta -3.13 -1.08 1.25; Ta 0.60 3.29 1.32; Ta 2.61 -2.29 1.12; Si 1.09 -3.60 -0.94; N 2.88 -0.58 2.62; N 1.90 2.15 2.72; N -2.83 0.52 2.73; N -1.86 -2.20 2.74; N -0.95 2.71 2.76; N 1.00 -2.79 2.71; Ni -1.02 3.63 -1.49; Si 2.82 1.59 -2.50; Si 0.87 0.44 -4.04; Si -3.08 2.75 -0.86; Si -2.96 -1.77 -2.51; Ni 2.83 -2.73 -1.94; Ta 1.61 0.51 4.14; Ta -1.25 1.07 4.17; Ta -0.29 -1.68 4.16; Ta -4.11 1.57 1.26; Ta -2.16 -3.83 1.31; Ta -2.15 3.85 1.27; Ta 3.46 2.74 1.28; Ta 4.50 0.02 1.11; Si -2.94 0.47 -3.92; Si -4.77 -0.86 -0.86; Si -1.04 -2.93 -3.95; Si 0.94 4.90 -0.85; Ni 4.66 0.41 -1.92; Ni -1.04 1.53 -4.78; Ni 0.85 -1.76 -4.86; Ta 0.65 3.26 4.16; Ta 2.57 -2.23 4.11; Ta -3.15 -1.13 4.16; Si -0.91 3.75 -3.87; N 0.02 -0.03 5.60; Si -4.81 1.60 -2.45; N -3.77 3.25 2.68; N -4.74 -1.66 2.68; Si 4.78 -1.80 -2.57; Si -1.02 -0.65 -5.59; N 0.96 4.92 2.77; Si 2.80 -2.81 -4.15; Ni 2.76 1.59 -4.79; Ni -2.92 -1.70 -4.82; Ta -2.21 3.82 4.15; Ta -4.10 1.62 4.16; Ta 4.46 -0.02 4.11; Ta 3.51 2.71 4.16; Si 0.86 2.67 -5.58; Si 2.80 -0.64 -5.54; Si 4.70 0.44 -4.15; N 1.92 2.15 5.59; N -0.95 2.71 5.60; N -1.89 -2.22 5.60; N 2.88 -0.58 5.59; N 0.98 -2.77 5.59; N -2.84 0.52 5.62; Si 6.27 -0.73 -0.92; N -5.68 1.06 2.76; N 5.73 -1.09 2.70; Ni -6.58 0.50 -1.52; Si -2.88 2.66 -5.59; Si 0.89 -3.97 -5.58; Ni 0.90 4.84 -4.86; Ni -4.79 1.56 -4.80; Ni 4.78 -1.77 -4.87; Ta -0.29 -1.67 7.04; Ta 1.60 0.51 7.06; Ta -1.26 1.07 7.08; Si -1.00 1.56 -7.11; Ta -6.95 2.11 1.32; Si -4.86 -0.62 -5.56; Si 0.90 -1.75 -7.15; N 0.97 4.92 5.58; N -3.80 3.27 5.60; N 4.78 1.61 5.60; Ta 0.64 3.25 7.01; Si 2.78 1.59 -7.11; Si -6.76 0.53 -3.88; Ta 2.56 -2.23 7.05; Ta -3.15 -1.13 7.08; Si -2.90 -1.70 -7.13; Ni -0.97 -0.64 -7.93; N -5.68 1.06 5.60; N 5.72 -1.12 5.58; Ta -2.22 3.82 7.04; Ta 3.51 2.70 7.04; Ta -4.11 1.61 7.08; Ta 4.45 -0.03 7.05; Ni 2.82 -0.62 -7.84; Ta -6.96 2.17 4.16; Ni 0.87 2.66 -7.93; Ta 7.31 -0.57 4.16; N 0.01 -0.02 8.51; Si 0.92 4.86 -7.14; Si 6.65 -0.63 -5.59; Si -4.78 1.57 -7.12; Si 0.94 0.47 -8.69; Si 4.76 -1.72 -7.15; Ni -2.88 2.69 -7.93; Ni 0.94 -3.95 -7.93; N 1.90 2.15 8.45; N -0.97 2.73 8.46; N -1.86 -2.22 8.46; N 0.99 -2.79 8.45; N 2.87 -0.59 8.53; N -2.84 0.51 8.56; Si -2.90 0.47 -8.60; Si -0.95 -2.83 -8.73; Ni -4.84 -0.63 -7.90; Si 2.83 -2.80 -8.68; Si -0.98 3.81 -8.73; N 0.96 4.91 8.36; N -3.81 3.25 8.51; Si 4.71 0.47 -8.68; N 4.79 1.61 8.51; Ta -0.25 -1.65 9.92; Ta -6.95 2.16 7.01; Ta 7.31 -0.57 7.01; Ta 1.61 0.57 10.01; Ta -1.26 1.15 10.05; N -5.70 1.03 8.46; N 5.72 -1.12 8.45; Si -0.94 -0.63 -10.25; Ni 6.65 -0.58 -7.94; Ta 0.62 3.33 9.83; Ta 2.50 -2.25 10.01; Ta -3.08 -1.17 10.05; Si 2.84 -0.61 -10.19; Si 0.92 2.69 -10.26; Ta -2.14 -3.89 9.83; Ta 3.51 2.65 9.92; Ta 4.50 -0.07 10.01; Si -2.86 2.72 -10.24; Ta -4.19 1.56 10.05; Si 0.95 -3.92 -10.26; Si -6.73 0.46 -8.72; Ni 0.98 0.47 -11.01; Ni -2.87 0.49 -10.85; Si -4.81 -0.62 -10.23; Ni -0.92 -2.83 -11.08; Ta 5.35 -2.75 9.92; Ni 2.85 -2.76 -11.00; Ni -0.95 3.84 -11.08; Si -0.98 1.58 -11.68; Ni 4.71 0.48 -11.01; Si 0.95 -1.70 -11.87; Si -2.87 -1.68 -11.68; Si -1.12 -0.55 12.09; Ta -7.01 2.11 9.83; Si 6.66 -0.59 -10.27; Si 2.85 1.59 -11.87; Si 0.91 2.51 12.12; Si 2.87 -0.59 12.08; Si -2.79 2.54 12.09; Si -4.75 1.59 -11.68; Si 1.16 -3.83 12.12; Ni 0.96 -1.65 12.75; Si 4.75 -1.70 -11.87; Si -4.62 -0.45 12.09; Ni -6.72 0.48 -11.07; Si 0.95 4.90 -12.01; Ni 2.90 1.59 12.75; Ni -0.95 1.55 13.07; Si 0.98 0.49 -13.34; Ni 0.96 4.91 12.46; Si -2.84 0.51 -13.17; Ni -2.90 -1.64 13.07; Ni 4.74 -1.70 12.75; Si 6.53 -0.44 12.12; Si -0.93 -2.80 -13.46; Si 2.88 -2.76 -13.34; Ni -4.68 1.64 13.07; Si -0.93 3.83 -13.46; Si 4.74 0.51 -13.34; Si -6.67 0.51 -13.46"}, "run_times": ["relaxations with the learned potential PET-MAD, which propose the guest's sites, 3 runs (96 to 189 atoms): 152 to 649 s each on 16 vCPUs (AMD EPYC, Intel Xeon).", "r²SCAN relaxation, 18 runs (96 to 190 atoms): 94 to 796 s each on 8 vCPUs (AMD EPYC, Intel Xeon).", "r²SCAN single point, with a search for lower electronic states, in the DFT code, 3 runs (96 to 97 atoms): 388 to 599 s each on 8 vCPUs (AMD EPYC).", "PBEsol stresses of the perfect crystal, for its lattice, in the DFT code (3 atoms): 6 s on 16 vCPUs (AMD EPYC).", "PBEsol single point, with a search for lower electronic states, in the DFT code, 2 runs (96 to 97 atoms): 231 to 238 s each on 8 vCPUs (AMD EPYC, Intel Xeon).", "RPBE stresses of the perfect crystal, for its lattice, in the DFT code (3 atoms): 6 s on 16 vCPUs (AMD EPYC).", "RPBE single point, with a search for lower electronic states, in the DFT code, 2 runs (96 to 97 atoms): 277 to 299 s each on 8 vCPUs (AMD EPYC).", "r²SCAN single point, with a search for lower electronic states, in the DFT code (189 atoms): 1,653 s on 16 vCPUs (AMD EPYC).", "r²SCAN single point, with a search for lower electronic states, in the DFT code, 9 runs (189 to 190 atoms): 65 to 304 s each on one H200.", "PBEsol single point, with a search for lower electronic states, in the DFT code, 4 runs (189 to 190 atoms): 29 to 49 s each on one H200.", "PBEsol single point, with a search for lower electronic states, in the DFT code (189 atoms): 946 s on 16 vCPUs (AMD EPYC).", "RPBE single point, with a search for lower electronic states, in the DFT code, 4 runs (189 to 190 atoms): 31 to 53 s each on one H200.", "RPBE single point, with a search for lower electronic states, in the DFT code (189 atoms): 901 s on 16 vCPUs (AMD EPYC).", "r²SCAN relaxation (189 atoms): 541 s on 16 vCPUs (AMD EPYC).", "r²SCAN relaxation, 7 runs (189 to 190 atoms): 17 to 24 s each on one H200."]}